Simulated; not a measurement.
{"formula": "Na2PdF5", "space_group": "C2/m", "property": "magnetic ground state among collinear orders", "method": {"name": "r²SCAN", "program": "dft", "known_error": "On insulators without a U in our tests, it told rightly whether a magnet has a net moment or is an antiferromagnet in 124 of 135, missed measured ordered moments by 0.4 μB on average, and gave an order to 9 of 22 that really have none. Its competing phases and elements may have used any of our builds. Put on one zero, their energies agreed within 0.13 meV per atom in nine of ten, but about one magnetic run in fifty ended in another state."}, "notes": ["The moments are spins alone, and a site's is that within a sphere whose radius is about 0.4 of its atom's shortest bond."], "caution": "Some of these results are doubtful; see the notes after them.", "values": {"magnetic_order": "antiferromagnetic", "kind_of_order_is_decided_in_this_method": true, "net_moment_μB_per_formula_unit": 0.0, "site_moments_μB": {"Pd": [0.44, -0.44]}, "list_of_orders": [{"order": "the ground state's order (spins opposed in all of the Pd–Pd pairs at 4.33 Å and none at 6.59 Å)", "energy_meV_per_magnetic_atom": -72}, {"order": "spins opposed in all of the Pd–Pd pairs at 4.33 Å and all at 6.59 Å", "energy_meV_per_magnetic_atom": -71}, {"order": "no moments", "energy_meV_per_magnetic_atom": 0}]}, "structure": {"cell": {"a": 10.197, "b": 4.356, "c": 6.585, "beta": 126.15}, "sites": [["Na", "4i", 0.204, 0, 0.751], ["Pd", "2a", 0, 0, 0], ["F", "2b", 0, 0.5, 0], ["F", "4i", 0.0497, 0, 0.334], ["F", "4i", 0.2312, 0, 0.1383]], "relaxed_in": "r²SCAN", "starting_structure": "a calculated one from the Alexandria database"}, "ground_state": {"method": "r²SCAN", "program": "dft", "energy_above_hull_meV_per_atom": 10}, "notes_on_the_results": {"notes": ["By their coarse meshes of k-points, the list's energies can be several meV off.", "Spins are opposed in all of the Pd–Pd pairs at 4.36 Å and in half at 5.54 Å. The spins form alternating (110) layers, 3.9 Å apart. The pairs that F bridges at over 140° are Pd–F–Pd at 4.36 Å (180°), all opposed.", "This is the lowest state found from nine collinear starts. The list's distances and energies, per Pd, are from rougher runs with fewer k-points, on the structure relaxed from parallel spins. With the two compared states relaxed and with the full k-points, this state lies 73 meV per Pd below the state without moments. In the list, the state at 0 is a metal.", "Without a U, the gap in r²SCAN of a compound with moments on an open d shell can be several times too narrow."]}}